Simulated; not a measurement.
{"formula": "Cu2PdTe6", "space_group": "P-31m", "property": "relaxed structure and formation energy", "method": {"name": "r²SCAN+rVV10", "program": "dft", "known_error": "On layered crystals in our tests, it missed measured formation enthalpies by 0.08 eV per atom and volumes by 1.9% on average. Its competing phases and elements may have used any of our builds. Put on one zero, their energies agreed within 0.13 meV per atom in nine of ten, but about one magnetic run in fifty ended in another state."}, "notes": ["A learned potential took the relaxation's first steps, and DFT finished it. No distortion of lower symmetry was looked for, except any that an order of spins or orbitals brings, so the crystal may be unstable against one.", "The values with spin–orbit coupling rest on a further run, with no atom moved. All the others leave it out.", "The hull is built from a list of measured and predicted phases of these elements, in the same method. Most of those were relaxed by a learned potential and then loosely by DFT, which in a few left the potential's cell as it was.", "In our tests the cohesive energies of 22 transition metals missed by 0.4 eV per atom on average, and a compound carries its elements' errors in proportion.", "The states at the Fermi level are averaged over about 0.1 eV.", "The formation energy is relative to fcc Cu, fcc Pd (ferromagnetic in r²SCAN+rVV10, unlike the real metal; the moments lower that metal by about 10 meV per Pd atom) and trigonal Te.", "Our list of phases has no other structure of this formula, so none was compared."], "values": {"formation_energy_eV_per_atom": -0.126, "energy_above_hull_meV_per_atom": 21, "cohesive_energy_eV_per_atom": 3.21, "band_gap_eV": 0.0, "states_at_fermi_level_per_eV_per_atom": 0.49, "unenhanced_sommerfeld_coefficient_mJ_per_K2_per_mol_of_atoms": 1.16, "density_g_per_cm3": 7.79, "volume_Å3_per_atom": 23.67, "magnetic_order": "none", "formation_energy_with_spin_orbit_eV_per_atom": -0.127, "band_gap_with_spin_orbit_eV": 0.0, "states_at_fermi_level_with_spin_orbit_per_eV_per_atom": 0.5, "dimensions_of_bonding": 2, "is_polar": false, "nearest_neighbours_Å": {"Cu–Te": 2.69, "Pd–Te": 2.7}, "neighbours": {"Cu": "6 Te at 2.69 Å [CuTe₆ octahedron, angles 84 to 96°]", "Pd": "6 Te at 2.70 Å [PdTe₆ octahedron, angles 84 to 96°]", "Te": "2 Cu at 2.69 Å and 1 Pd at 2.70 Å"}, "shortest_distances_of_other_pairs_Å": {"Cu–Cu": 4.0, "Cu–Pd": 4.0}, "lowest_mixture_of_other_formulas": [{"formula": "CuTe", "space_group": "Pmmn", "share_of_atoms": 0.444, "formation_energy_eV_per_atom": -0.069, "structure_is_from": "the Materials Project"}, {"formula": "PdTe2", "space_group": "P-3m1", "share_of_atoms": 0.333, "formation_energy_eV_per_atom": -0.349, "structure_is_from": "the Materials Project"}, {"formula": "Te", "share_of_atoms": 0.222}], "energy_above_that_mixture_meV_per_atom": 21}, "structure": {"cell": {"a": 6.927, "c": 5.125}, "sites": [["Cu", "2c", "1/3", "2/3", 0], ["Pd", "1a", 0, 0, 0], ["Te", "6k", 0.3338, 0, 0.2709]], "relaxed_in": "r²SCAN+rVV10", "before_relaxation": {"source": "a calculated one from the Alexandria database", "space_group": "P-31m", "cell": {"a": 7.016, "c": 5.135}, "sites": [["Cu", "2c", "1/3", "2/3", 0], ["Pd", "1a", 0, 0, 0], ["Te", "6k", 0.3345, 0, 0.2711]]}}, "notes_on_the_results": {"notes": ["Through its 6 Te, Cu shares edges with 3 Cu and 3 Pd. Through its 6 Te, Pd shares edges with 6 Cu.", "The strongest bonds, judged by their lengths, form layers, and the shortest contact between those is Te–Te at 3.29 Å.", "The relaxed crystal is itself among the listed phases, one from Alexandria.", "No lower state came from starting with parallel spins."]}, "run_times": {"relaxation_and_ground_state": ["The learned potential PET-MAD, first guess at the structure, which DFT may not use (9 atoms): 9 s on 4 vCPUs (AMD EPYC).", "r²SCAN+rVV10 single point, 4 runs (9 atoms): from 10 s to 16 s (both of those: 175 k-points, spin-polarised, light settings) on 4 vCPUs, summing to 53 s.", "r²SCAN+rVV10 relaxation, 2 runs (9 atoms): 23 s (490 k-points, 4 steps) and 55 s (162 k-points, 6 steps) on 4 vCPUs.", "r²SCAN+rVV10 single point with band energies (9 atoms, 288 k-points, bands at 157 k-points): 11 s on 16 vCPUs (AMD EPYC).", "r²SCAN+rVV10 single point with density of states (9 atoms, 96 k-points, 768-point k-mesh for the density of states): 8 s on 16 vCPUs (AMD EPYC).", "r²SCAN+rVV10+SOC single point with density of states (9 atoms, 96 k-points, 768-point k-mesh for the density of states): 23 s on 16 vCPUs (AMD EPYC).", "Together these used 21 vCPU-minutes."]}}